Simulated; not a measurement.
{"formula": "Na3InPu3Se8", "space_group": "R-3m", "property": "plasma frequency and Fermi velocity", "method": {"name": "r²SCAN+rVV10", "program": "The DFT code and BoltzTraP2 26.3.1", "known_error": "In our tests on 28 metals, its plasma frequencies missed the measured ones by 13% in the median and were mostly too high, most of all in the magnets Fe and FeSn, at 1.7 and 2.6 times the measured."}, "notes": ["BoltzTraP2 interpolated the bands from 146 irreducible k-points. The sums over the Fermi surface are at 300 K, without spin–orbit coupling. The plasma frequency is Drude's, unscreened. All electrons are taken to have one mean free path λ, which isn't calculated. Correlations that make electrons heavier are left out.", "In reality an actinide's 5f bands are much changed by spin–orbit coupling and by correlation, which are left out, so these figures are only a rough guide wherever those bands reach the Fermi level.", "These are the figures of the magnetic order that is given, and can change much with that order.", "The remaining notes are on the crystal's structure and ground state.", "A partly filled 5f shell has several states in r²SCAN, and a calculation can end in one that is up to 0.1 eV per atom above the lowest, with another gap and another ranking of the magnetic orders.", "r²SCAN+rVV10 can give a metal moments that are too large, or that the real one lacks, and can choose the wrong order."], "caution": "Some of these results are doubtful; see the notes after them.", "structure": {"cell": {"a": 8.28, "c": 20.521}, "sites": [["Na", "9d", 0.5, 0, 0.5], ["In", "3a", 0, 0, 0], ["Pu", "9e", 0.5, 0, 0], ["Se", "6c", 0, 0, 0.2541], ["Se", "18h", 0.1619, 0.8381, 0.0759]], "relaxed_in": "r²SCAN+rVV10", "starting_structure": "a calculated one from the Alexandria database"}, "values": {"plasma_frequency_eV": 0.28, "rms_fermi_velocity_1e5_m_per_s": 0.36, "resistivity_times_mean_free_path_1e-16_ohm_m2": 310, "lowest_plasma_frequency_eV": 0.04, "highest_plasma_frequency_eV": 0.35, "resistivity_times_mean_free_path_along_best_axis_1e-16_ohm_m2": 215, "resistivity_times_mean_free_path_along_worst_axis_1e-16_ohm_m2": null, "spin_polarisation_of_current_percent": 100}, "ground_state": {"method": "r²SCAN+rVV10", "program": "dft", "energy_above_hull_meV_per_atom": 38, "magnetic_order": "ferromagnetic", "kind_of_order_is_decided_in_this_method": false}, "notes_on_the_results": {"notes": ["The plasma frequency is 0.35 eV in the ab plane and 0.04 along c, with a root mean square of 0.28.", "The resistivity times λ is 215 × 10⁻¹⁶ Ω m² in the ab plane and 2700 along c, with a harmonic mean of 310. A product of over 999 isn't given as a value, since it is only rough, and the k-mesh's noise can make it far too low.", "The mean plasma frequency is 0.28 eV for the majority spin and 0.00 eV for the minority spin, which add in squares. In these sums the two spins have 0.64 and 0.00 states per eV and atom. With one relaxation time, the current's spin polarisation is 100%, in favour of the majority spin.", "A plasma frequency under 0.2 eV may be mostly the k-mesh's noise.", "The remaining notes are on the crystal's structure and ground state.", "The ground state's moments on plutonium are the spins alone, without the orbital moments that spin–orbit coupling brings. The real moments on plutonium, and their order, may be quite different, or they may vanish.", "The magnetic order is undecided, since the lowest states are too close to rank with confidence.", "The ground state's Fermi level lies less than 0.1 eV below a gap of about 0.4 eV, with 1 hole between them for every 15 atoms. r²SCAN puts the filled 5f levels of plutonium too high and the empty ones too low, which can close a gap, and then makes its magnetic order unreliable.", "Spin–orbit coupling takes the ground state's density of states at the Fermi level from 0.57 to 0.76 per eV per atom. So large a change may come from a sharp peak, and is then unreliable."]}, "run_times": {"this_property": ["r²SCAN+rVV10 single point with band energies, 5 runs (15 atoms, 6×6×6 k-mesh, spin-polarised): from 1.9 min (bands at 32 k-points) to 4.9 min (bands at 320 k-points) on 16 vCPUs (Intel Xeon), summing to 16 min.", "BoltzTraP2, band interpolation and Boltzmann transport, 3 runs (15 atoms, 6 bands): from 3 s (32 irreducible k-points) to 4 s (65 irreducible k-points) on 4 vCPUs (AMD EPYC), summing to 10 s.", "Together these used 4.2 vCPU-hours."]}}